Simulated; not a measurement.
{"material": "amorphous SiO₂/largely crystalline HfO₂ with an oxide layer of 75% Ta and 25% Dy", "family": "dipole layers between amorphous silica and largely crystalline hafnia", "design": {"dopant": "Dy", "codopant": "Ta", "share": 75}, "added_cations_1e14_per_cm2": {"Dy": 1.81, "Ta": 5.44}, "method": "Learned potentials made this structure. NEP89 quenched the two films, and PET-MAD relaxed them, and then, with every mass set to 25 u, melted the middle of the stack at 5000 K, held it at 3200 K for 4.5 ps, cooled it to 1400 K in 9 ps and then to 100 K, and relaxed it. r²SCAN in our DFT code at 500 eV (PAW, Γ point, dipole correction) then relaxed it for up to 12 steps, towards 0.12 eV/Å. Atoms tagged 0 stayed where the potentials put them, and those tagged 2 moved as one body. The undoped stacks' and crystalline oxides' values were calculated beforehand in our DFT code, with the same PAW files. A threshold shift is the vacuum step of a blank, which is the same stack with a layer of HfO₂, less this stack's. The learned potential is poor for open 4f shells, so it melted Y in place of Dy, and only the DFT relaxation tells the two apart. There Dy is trivalent, with its 4f electrons held in the core, so their levels are left out of the gap.", "check_against_measurements": "This method missed its check: for six elements, differences between mean shifts were 0.32 V off, where 0.25 was allowed and predicting no change gives 0.44. That supports a large change's direction, and not its size. The other quantities are unchecked. Measured with Dy alone, in other stacks: about −0.25 V from a 1 nm cap, of which an unknown share reached the interface (Van Elshocht et al., Journal of Vacuum Science and Technology B 27, 209, 2009).", "limits": "There is no silicon channel, gate metal or fixed charge, and the layer was put at the interface by hand. The potentials have no explicit long-range electrostatics. PET-MAD's energies favour large dipoles more than r²SCAN's do, so it probably exaggerates differences between layers. The slab's free faces can set its gap. The melt's height is fixed by an assumed volume for each oxide, which the added thickness mostly repeats.", "note": "This is one small glass. Its step scatters from glass to glass by 0.6 to 1.2 V, depending on the layer, so only the mean of many is a prediction. A state's shares are as our DFT code divides it among the atoms, and another division would give other shares.", "caution": "Some of these results are doubtful; see the notes after them.", "zero_of_the_shifts": "The blank only adds HfO₂ to HfO₂, which should shift nothing, yet its vacuum step lies 0.26 ± 0.05 V from that of the stack with no layer, for an unknown cause. So the zero of these shifts is unsure by about that much, and those from the blank were mostly more negative than the measured ones. This layer's mean shift is negative from the blank and positive from the stack with no layer, so the calculation doesn't show which way it moves a threshold.", "threshold_shift_of_all_cells_V": {"mean": -0.129, "standard_error": 0.079, "cells": 127, "mean_from_the_stack_with_no_layer": 0.136}, "r2SCAN": {"vacuum_step_hafnia_less_silica_eV": 1.404, "slab_gap_eV": 2.079, "highest_filled_state_shares": {"O": 0.95, "Si": 0.0, "Hf": 0.03, "Ta": 0.02, "Dy": 0.0}, "lowest_empty_state_shares": {"O": 0.57, "Si": 0.42, "Hf": 0.0, "Ta": 0.0, "Dy": 0.01}, "threshold_shift_V": -3.081, "largest_force_left_eV_per_angstrom": 0.654, "dopants": {"Dy": {"effective_coordination_number": 4.12, "oxygen_bond_angstrom": 2.16, "share_of_its_oxygens_on_Si": 0.11, "share_of_its_oxygens_on_Hf": 0.44}, "Ta": {"effective_coordination_number": 4.66, "oxygen_bond_angstrom": 1.92, "share_of_its_oxygens_on_Si": 0.0, "share_of_its_oxygens_on_Hf": 0.52}}, "Si_O_Si_bridges": 47, "oxygens_on_one_Si": 1, "O_O_bonds": 0}, "structure_from_the_learned_potentials": {"cell_angstrom": [10.5, 10.5, 30.0], "elements": "O O O O Si O O Si Si Si O O Si O O O O Si Si O O O O O Si Si O Si O O O O O Si Si Si O Si Si Si Si O O O O O O Si O O O O O O O O O O Si Si Si O O Si O O Si O O O Si O O O Hf O O Hf O O O Hf O O Hf O Hf Hf O O O O Hf Hf Hf O O O Hf Hf O O O O O O O Hf Hf Hf Hf O O Hf Hf O O O O Hf O O Hf Hf O Hf O Hf O O O Hf O O O O O O Hf O O O O O O O Ta O Ta O O O O O Ta O Ta Dy O O O O O O O O Ta O Dy Ta", "tags": "01001011111001110110111010011010100000000111001001101010000100000110111021211212122221222112111221122222221111111222111112112112121212122222121111111111111111111111111111", "positions_angstrom": [[6.782, 2.084, 7.594], [9.421, 8.515, 10.653], [2.41, 1.189, 8.392], [6.141, 0.869, 5.355], [1.187, 6.563, 12.06], [6.708, 7.78, 6.623], [5.349, 7.399, 12.382], [9.329, 1.19, 11.905], [10.314, 5.35, 9.856], [6.535, 8.432, 11.96], [0.808, 5.08, 12.658], [4.824, 8.987, 5.476], [7.979, 6.825, 7.041], [2.423, 3.118, 12.108], [4.548, 6.101, 10.152], [0.866, 6.437, 10.469], [10.348, 5.186, 8.277], [2.47, 0.341, 9.751], [8.397, 7.451, 9.949], [9.706, 1.882, 7.997], [10.422, 2.324, 12.464], [9.769, 0.268, 17.121], [8.847, 5.917, 10.342], [5.014, 4.557, 7.792], [6.201, 1.06, 11.575], [10.426, 5.354, 6.661], [1.465, 5.712, 6.209], [0.846, 3.627, 11.946], [2.198, 9.314, 9.409], [2.702, 5.34, 8.487], [0.24, 3.89, 10.463], [10.083, 3.88, 6.105], [7.969, 6.216, 14.74], [9.359, 0.531, 8.831], [7.016, 2.098, 5.982], [4.957, 0.007, 6.083], [5.346, 5.989, 5.533], [6.513, 0.741, 8.452], [1.21, 9.049, 8.115], [5.143, 7.518, 6.143], [9.977, 2.309, 6.451], [6.928, 7.917, 10.45], [9.793, 10.288, 12.604], [0.213, 7.707, 12.754], [9.336, 6.486, 6.166], [7.905, 10.429, 8.47], [2.591, 0.74, 11.214], [2.366, 6.455, 7.36], [0.948, 1.643, 6.116], [5.067, 2.159, 12.053], [6.071, 1.1, 9.953], [7.331, 5.355, 7.231], [4.134, 4.724, 18.81], [8.602, 1.874, 5.642], [4.007, 3.56, 10.038], [1.222, 7.476, 7.905], [6.362, 3.542, 5.582], [3.753, 7.246, 7.006], [2.174, 0.802, 6.796], [4.298, 6.313, 11.775], [5.979, 4.816, 6.511], [10.334, 9.829, 8.39], [5.356, 10.391, 7.681], [4.13, 4.898, 9.108], [1.809, 9.721, 6.768], [2.788, 6.84, 12.167], [4.026, 3.369, 11.662], [3.577, 0.885, 5.975], [9.622, 0.995, 10.336], [4.466, 4.778, 12.355], [9.49, 8.704, 12.275], [8.545, 7.534, 8.361], [7.65, 5.503, 22.819], [9.381, 4.158, 20.906], [2.398, 6.622, 23.115], [0.488, 4.316, 18.981], [2.166, 8.364, 16.692], [9.4, 1.371, 23.116], [7.636, 9.755, 18.955], [7.647, 8.029, 22.626], [9.56, 3.047, 16.505], [4.148, 4.038, 24.215], [4.14, 2.782, 22.632], [5.898, 7.995, 24.578], [2.397, 1.373, 23.117], [9.173, 5.672, 17.32], [5.9, 6.621, 23.11], [4.147, 9.288, 24.213], [2.4, 5.188, 24.645], [4.126, 1.747, 19.048], [2.515, 0.606, 17.097], [0.645, 8.029, 22.629], [7.673, 8.376, 20.497], [2.438, 0.429, 19.268], [4.163, 3.078, 20.531], [5.901, 5.187, 24.639], [0.646, 2.779, 22.634], [0.801, 9.587, 18.752], [5.936, 0.386, 19.209], [5.899, 1.371, 23.115], [9.399, 2.744, 24.587], [2.396, 7.995, 24.585], [5.898, 10.435, 24.642], [2.399, 10.437, 24.643], [4.148, 0.256, 22.823], [7.648, 2.779, 22.631], [5.903, 4.13, 20.603], [9.418, 5.613, 19.406], [7.696, 3.005, 20.572], [0.609, 2.973, 20.541], [4.127, 8.243, 20.433], [4.215, 9.666, 18.766], [5.551, 7.239, 17.964], [0.648, 9.284, 24.214], [7.649, 9.283, 24.212], [9.399, 10.434, 24.643], [3.907, 0.874, 14.429], [2.359, 6.822, 21.005], [5.721, 6.83, 20.845], [9.471, 0.341, 19.116], [7.787, 6.891, 19.195], [7.649, 0.254, 22.825], [2.16, 5.575, 19.25], [6.161, 5.67, 19.111], [9.397, 7.992, 24.581], [0.714, 8.257, 20.474], [2.406, 4.131, 20.663], [7.65, 4.037, 24.212], [5.957, 1.594, 20.926], [9.397, 5.186, 24.641], [0.317, 5.321, 15.145], [0.649, 4.036, 24.218], [5.851, 9.394, 20.689], [5.897, 2.746, 24.583], [2.446, 9.432, 20.709], [0.649, 0.252, 22.824], [0.65, 5.501, 22.825], [2.397, 2.746, 24.588], [9.4, 6.62, 23.112], [4.14, 8.031, 22.629], [9.388, 1.608, 20.951], [4.147, 5.505, 22.824], [7.76, 1.745, 18.946], [9.471, 6.914, 21.043], [0.703, 1.606, 19.083], [7.728, 1.502, 12.068], [4.205, 0.849, 16.248], [5.922, 1.202, 17.114], [4.182, 4.594, 16.814], [7.962, 8.394, 12.787], [2.42, 1.634, 20.997], [1.048, 10.263, 14.85], [7.776, 4.31, 18.957], [4.674, 9.462, 16.127], [4.02, 7.947, 17.061], [9.913, 8.311, 15.945], [0.694, 3.814, 16.175], [7.511, 2.946, 17.153], [1.445, 2.755, 14.914], [9.497, 9.397, 20.602], [3.246, 7.279, 18.79], [0.554, 6.857, 19.034], [6.049, 4.601, 17.135], [4.14, 2.953, 16.007], [2.192, 4.594, 17.203], [3.994, 6.297, 15.981], [9.397, 6.494, 15.719], [5.994, 9.992, 11.999], [2.004, 1.093, 13.589], [0.67, 9.613, 16.532]]}, "structure_after_r2SCAN": {"cell_angstrom": [10.5, 10.5, 30.0], "elements": "O O O O Si O O Si Si Si O O Si O O O O Si Si O O O O O Si Si O Si O O O O O Si Si Si O Si Si Si Si O O O O O O Si O O O O O O O O O O Si Si Si O O Si O O Si O O O Si O O O Hf O O Hf O O O Hf O O Hf O Hf Hf O O O O Hf Hf Hf O O O Hf Hf O O O O O O O Hf Hf Hf Hf O O Hf Hf O O O O Hf O O Hf Hf O Hf O Hf O O O Hf O O O O O O Hf O O O O O O O Ta O Ta O O O O O Ta O Ta Dy O O O O O O O O Ta O Dy Ta", "tags": "01001011111001110110111010011010100000000111001001101010000100000110111021211212122221222112111221122222221111111222111112112112121212122222121111111111111111111111111111", "positions_angstrom": [[6.782, 2.084, 7.594], [9.396, 8.534, 10.633], [2.41, 1.189, 8.392], [6.141, 0.869, 5.355], [1.219, 6.573, 11.996], [6.708, 7.78, 6.623], [5.371, 7.353, 12.376], [9.325, 1.191, 11.929], [10.344, 5.314, 9.87], [6.552, 8.385, 11.951], [0.821, 5.116, 12.615], [4.824, 8.987, 5.476], [7.979, 6.825, 7.041], [2.411, 3.07, 12.142], [4.573, 6.094, 10.131], [0.904, 6.426, 10.404], [10.348, 5.186, 8.277], [2.52, 0.332, 9.748], [8.413, 7.427, 9.957], [9.706, 1.882, 7.997], [10.369, 2.336, 12.495], [10.273, -1.036, 16.837], [8.877, 5.9, 10.332], [5.014, 4.557, 7.792], [6.197, 1.034, 11.573], [10.426, 5.354, 6.661], [1.465, 5.712, 6.209], [0.842, 3.596, 12.018], [2.218, 9.317, 9.383], [2.702, 5.34, 8.487], [0.28, 3.872, 10.492], [10.083, 3.88, 6.105], [8.63, 5.108, 14.268], [9.359, 0.531, 8.831], [7.016, 2.098, 5.982], [4.957, 0.007, 6.083], [5.346, 5.989, 5.533], [6.513, 0.741, 8.452], [1.21, 9.049, 8.115], [5.143, 7.518, 6.143], [9.977, 2.309, 6.451], [6.931, 7.85, 10.44], [9.783, 10.269, 12.604], [0.244, 7.712, 12.636], [9.336, 6.486, 6.166], [7.905, 10.429, 8.47], [2.736, 0.687, 11.21], [2.366, 6.455, 7.36], [0.948, 1.643, 6.116], [5.036, 2.111, 12.054], [6.067, 1.119, 9.941], [7.331, 5.355, 7.231], [4.643, 3.463, 18.559], [8.602, 1.874, 5.642], [3.977, 3.552, 10.028], [1.222, 7.476, 7.905], [6.362, 3.542, 5.582], [3.753, 7.246, 7.006], [2.174, 0.802, 6.796], [4.318, 6.278, 11.766], [5.979, 4.816, 6.511], [10.334, 9.829, 8.39], [5.356, 10.391, 7.681], [4.13, 4.898, 9.108], [1.809, 9.721, 6.768], [2.817, 6.84, 12.102], [3.985, 3.327, 11.661], [3.577, 0.885, 5.975], [9.605, 0.988, 10.342], [4.457, 4.742, 12.319], [9.493, 8.686, 12.267], [8.545, 7.534, 8.361], [8.158, 4.182, 22.517], [9.948, 2.852, 20.536], [2.906, 5.301, 22.814], [0.933, 2.91, 18.428], [2.717, 7.187, 16.337], [9.908, 0.05, 22.815], [8.149, 8.452, 18.678], [8.155, 6.708, 22.325], [9.785, 1.806, 16.121], [4.656, 2.718, 23.914], [4.648, 1.461, 22.331], [6.406, 6.674, 24.277], [2.905, 0.053, 22.815], [9.863, 4.386, 16.944], [6.408, 5.3, 22.809], [4.655, 7.967, 23.912], [2.908, 3.867, 24.344], [4.615, 0.478, 18.725], [2.969, -0.691, 16.822], [1.153, 6.708, 22.328], [8.178, 7.05, 20.21], [2.94, -0.892, 19.001], [4.644, 1.785, 20.234], [6.409, 3.866, 24.337], [1.154, 1.459, 22.333], [1.31, 8.282, 18.475], [6.451, -0.919, 18.934], [6.407, 0.05, 22.814], [9.907, 1.423, 24.285], [2.904, 6.675, 24.283], [6.406, 9.114, 24.34], [2.907, 9.116, 24.341], [4.656, -1.064, 22.522], [8.156, 1.458, 22.33], [6.408, 2.821, 20.302], [9.885, 4.331, 19.1], [8.197, 1.7, 20.274], [1.115, 1.634, 20.239], [4.66, 6.907, 20.103], [4.698, 8.408, 18.445], [5.944, 6.094, 17.938], [1.156, 7.963, 23.912], [8.157, 7.963, 23.91], [9.907, 9.113, 24.342], [4.288, -0.181, 14.21], [2.903, 5.518, 20.7], [6.275, 5.528, 20.595], [9.966, -0.982, 18.844], [8.306, 5.598, 18.835], [8.157, -1.067, 22.523], [2.672, 4.331, 18.924], [6.651, 4.382, 18.854], [9.905, 6.672, 24.28], [1.245, 6.96, 20.194], [2.839, 2.816, 20.287], [8.158, 2.716, 23.91], [6.455, 0.298, 20.618], [9.905, 3.866, 24.339], [0.822, 3.96, 14.875], [1.157, 2.715, 23.917], [6.35, 8.09, 20.376], [6.405, 1.426, 24.282], [2.983, 8.118, 20.422], [1.157, -1.068, 22.522], [1.158, 4.18, 22.524], [2.905, 1.425, 24.287], [9.908, 5.299, 22.81], [4.648, 6.71, 22.328], [9.884, 0.295, 20.637], [4.655, 4.184, 22.522], [8.233, 0.452, 18.646], [9.928, 5.599, 20.736], [1.202, 0.29, 18.785], [7.713, 1.472, 12.074], [4.663, -0.358, 16.013], [6.401, -0.092, 16.835], [4.627, 3.461, 16.554], [7.974, 8.322, 12.784], [2.925, 0.332, 20.692], [1.5, 9.243, 14.51], [8.275, 3.025, 18.65], [5.165, 8.287, 15.786], [4.531, 6.778, 16.792], [10.612, 7.067, 15.533], [0.871, 2.724, 16.376], [7.813, 1.688, 16.878], [1.912, 1.566, 15.368], [10.008, 8.076, 20.316], [3.619, 6.065, 18.457], [1.028, 5.513, 18.786], [6.527, 3.502, 16.895], [4.718, 1.794, 15.794], [2.726, 3.714, 16.903], [4.667, 5.19, 15.679], [10.019, 5.287, 15.314], [6.03, 9.944, 11.912], [2.348, 0.445, 13.665], [1.245, 8.48, 16.188]]}, "notes_on_the_results": {"known_limit": "Where our DFT code holds a lanthanide's 4f shell in the core, it uses pslibrary's PAW files with an added f projector. That projector was set by agreement with VASP, so a repeat in VASP isn't wholly independent. "}, "run_times": ["melt and quench of 2 cells with the learned potential PET-MAD, 64 runs (170 atoms): 2,599 to 6,915 s each on 4 vCPUs (AMD EPYC, Intel Xeon).", "r²SCAN relaxation in our DFT code, 128 runs (170 atoms): 125 to 1,267 s each on 16 vCPUs (AMD EPYC, Intel Xeon).", "HSE06 single point in our DFT code, 4 runs (170 atoms): 543 to 1,200 s each on 16 vCPUs (AMD EPYC, Intel Xeon)."]}